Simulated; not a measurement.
{"formula": "Fe2AuAl3", "space_group": "P4/mmm", "property": "surface energy and work function", "of": {"face": "(1 0 0)", "termination": "half a plane of Al, with Fe2Au at 1.49 Å beneath it as cut"}, "method": {"name": "r²SCAN on a slab", "program": "dft", "known_error": "In our r²SCAN tests on four faces of Fe and Ni, work functions were 0.25 to 1.0 eV too low, and Fe's mean surface energy matched measurement; other magnets' are untested."}, "notes": ["The slab was started in the crystal's magnetic order, and no other was tried at the face.", "The surface stress is rough: in our test on one face of a metal, it went from 0.8 to 1.9 N/m with the mesh and the thickness.", "The moments are sizes, for each element's outermost atoms, however deep those lie. Each is within a sphere whose radius is about 0.4 of its atom's shortest bond, so a change in that bond at the face changes the value by that alone.", "The cut leaves half of one plane on each side, and a face that ends in a whole plane can have very different values.", "The cut breaks 29.7 Fe–Al (2.46 to 2.55 Å), 18.6 Al–Al (2.73 to 2.97 Å), 14.9 Au–Al (2.76 Å) and 3.7 Au–Au (2.97 Å) bonds per nm², for the two new faces together.", "The slab is bare and stoichiometric. A learned potential (PET-OMat) chose its cut and starting positions, from which r²SCAN relaxed it. A reconstruction may have been missed, and no other thickness was tried.", "The values leave out spin–orbit coupling.", "The remaining notes are on the crystal's structure and ground state.", "r²SCAN puts the magnetic metals Cr, Fe and Co too low in energy beside many of their compounds, so one that has been made can seem unstable, most of all where that element is among its competing phases.", "r²SCAN can give a metal moments that are too large, or that the real one lacks, and can choose the wrong order."], "structure": {"cell": {"a": 2.972, "c": 9.06}, "sites": [["Fe", "2g", 0, 0, 0.34], ["Au", "1a", 0, 0, 0], ["Al", "1d", 0.5, 0.5, 0.5], ["Al", "2h", 0.5, 0.5, 0.1982]], "relaxed_in": "r²SCAN", "starting_structure": "a calculated one from the Alexandria database", "slab": {"atoms": 48, "thickness_A": 11.9, "surface_cell": {"a": 5.94, "b": 9.06, "gamma": 90.0}}}, "values": {"surface_energy_J_per_m2": 1.74, "work_function_eV": 4.12, "tensile_surface_stress_averaged_over_directions_N_per_m": 2.7, "outer_atoms_move_out_from_slab_middle_A": {"Al": {"least": -0.39, "greatest": -0.04}}, "moment_within_spheres_of_topmost_atoms_μB": {"Fe": {"least": 2.2, "greatest": 2.76}}, "their_moment_within_spheres_in_the_crystal_μB": {"Fe": 1.65}}, "ground_state": {"method": "r²SCAN", "program": "dft", "energy_above_hull_meV_per_atom": 119, "magnetic_order": "antiferromagnetic"}, "notes_on_the_results": {"notes": ["Another cut of this face gives 1.89 J/m², as the mean of its two sides."]}, "run_times": {"this_property": ["The learned potential PET-OMat, first guess at the structure, which DFT may not use (12 atoms): 15 s on 4 vCPUs (Intel Xeon).", "The learned potential PET-OMat, screening and relaxations of candidate slabs, 4 runs: from 50 s (at most 96 atoms, 1 face) to 3.1 min (at most 96 atoms, 12 faces) on 16 vCPUs, summing to 6.2 min.", "r²SCAN relaxation in a fixed cell, 6 runs (spin-polarised, cell with vacuum): from 33 s (24 atoms, 81 k-points, 4 steps) to 15 min (96 atoms, 14 k-points, 9 steps) on 16 vCPUs (Intel Xeon), summing to 36 min.", "r²SCAN single point, 11 runs (spin-polarised): from 23 s (12 atoms, 1,352 k-points) to 8.7 min (96 atoms, 30 k-points, cell with vacuum) on 16 vCPUs (Intel Xeon), summing to 32 min.", "Together these used 20 vCPU-hours.", "These runs were for 6 cuts of its faces together."]}}